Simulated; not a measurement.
{"film": "amorphous In–Zn oxide (In:Zn = 1:3)", "defect": "one Cl in place of an O", "series": "Cl atoms in place of O in amorphous In–Zn oxide (In:Zn = 1:3), from site to site", "method": "Plane-wave PAW DFT in our DFT code, at the one k-point (¼, ¼, ¼) and at the film's own fixed lattice. r²SCAN found the structures, with the middle of a smooth cutoff at 330 eV in the searches and then at 540 eV. HSE06, DD-PBE0 and HISS are single points at those structures, at 510 eV. DD-PBE0 has 1/ε∞ = 0.252 of exact exchange, by the film's calculated ε∞, and HISS is a double range-separated hybrid. An even number of electrons was relaxed without spin, and then tested for a lower magnetic state in r²SCAN, but not in the hybrids. \"HSE06, relaxed\" is no single point, but has each structure converged again in HSE06. At each charge DFT relaxed starting structures about the site. Where a first round of those gave a form of the wanted sort, with an even number of electrons, a learned potential proposed more. The lowest form of that sort was taken, which needn't be the lowest in the cell. Where hops were searched, it then settled, step by step, into any lower minimum that it reaches with its charge kept, either over less than 0.2 eV or, if that minimum is no hop away, by a way no higher than its lowest hop. The film wasn't annealed about it. At +1 it's the ion Cl⁻ at the chosen O's site, or within 2.5 Å of it. At −1, r²SCAN searched for a form that traps two further electrons on metals, of which one lies within 4.2 Å of that site or of the ion. Where there is none, or the level (+1/−1) lies over the conduction edge, it's a shallow donor as far as this search shows, and any such trap is at most metastable. Its starts had the ion at or beside its site, so that form and level are for an ion that has had no time to diffuse away. Parting into a neutral vacancy and a distant ion is often lower, and is estimated apart, where both were calculated. That adds the vacancy's formation energy to that of the added ion that is its cell's lowest in r²SCAN, with no interaction or barrier. Charge 0 wasn't searched, since all three traps of one electron that we tested gave it to the band in a larger cell. A formation energy has the Fermi level at the same method's conduction edge, counts Cl from ½Cl₂ and O from ½O₂ at rest, and has Kumagai and Oba's correction for a charge's images. A level (q/q′) is the Fermi level at which those charges' lowest forms tie. Unless they say otherwise, levels are counted from the same method's conduction edge in the perfect cell, with its atoms at rest, so a positive one is in the band. The valence edge is that cell's highest filled level, and a level under it means that the holes would rather be in the band. Two charges' forms may lie at different places, and what is calculated from both then includes the energy of that move. The edges are from a 2×2×2 mesh through Γ. Electrons that spread over more than a quarter of the atoms are the band's, and give no value. Atoms' charges and spins, lengths and harmonic wavenumbers are r²SCAN's, the last with all but the defect's own atoms held. A free energy adds the ideal gases, those atoms' modes and an O₂'s spin states, less the chosen O's three modes for each O of the film that those atoms include or replace, and no other change in the film's vibrations or edges. To see whether the glass itself had relaxed, each of r²SCAN's forms was undone and relaxed, which can miss a gain. A form one hop away wasn't, and may include one. It's the end of a hop that was recorded, and others may end lower. In, Ga and Zn count as bonded to O, F or N within 2.65, 2.35 and 2.5 Å, and to Cl within 0.35 more. Two anions are bonded within 2.1 Å, or 2.3 with Cl. A metal's count of O leaves out an added O₂. Its bond to O is broken or made if it passes that length by 0.15 Å on both sides. Coordinates are in Å from the middle of the defect's anions, or from the O that has most of a lone hole, as are a form's distances to the chosen site and to other forms. The film's change leaves out any atom that is added or taken out, with its bonds.", "film's_making": "The film is modelled by 7 cubic, periodic and stoichiometric cells of 153 atoms, with no surface and no hydrogen of their own. A learned potential cooled each from a melt, at 30 K/ps from 1,900 to 700 K, at no pressure. Most compositions were cooled more slowly, but those like this one then tend to crystallise. 3 more of this film's cells were dropped for beginning to crystallise. r²SCAN relaxed the cells to zero pressure, though a cube keeps a shear stress of about 1 GPa, and aged them: it put a vacancy (neutral, and +2) or a proton at each O, or a hydride beside each metal atom, relaxed, undid that and relaxed again, and kept any form that was over 0.04 eV lower with no O–O or metal–metal bond. A wider search can still find lower ones. A sputtered or ALD film isn't made so, and its structure may differ.", "known_errors": "At 30 sites of ten such defects in three compositions, r²SCAN's search was repeated with up to twice the starts and other random shakes. Of their 55 forms, 51 kept their energy within 0.05 eV. The other four differed by 0.3 to 0.5 eV (20 to 35% of r²SCAN's mean gap), two each way, so a search can miss a lower form. The two that fell were among the five traps beside F or Cl, so the level (+1/−1) may well be too high, there by 0.15 eV. In cells four times as large, relaxed again in r²SCAN at the lower cutoff and with no new search, 55 formation energies moved by 0.13 eV, and 39 levels by 0.12 (root mean squares; both about 9% of that gap). Those of charged added O, of two holes and of two trapped electrons moved by up to 0.5. At the same structures, 16 r²SCAN levels differed in VASP by 0.04 eV, and 47 formation energies by 0.08 (root mean squares; 3 and 6% of that gap). At 15 sites this defect's formation energy at +1 was higher there, by 0.13 eV (9%) on average, for a reason that we haven't traced. From each method's conduction edge, 27 two-electron levels of added O, and of N, F or Cl in an O's place, lay on average 0.60 eV higher in r²SCAN than in the RPA with G₀W₀'s edge, and 0.42 higher in HSE06 (20 and 14% of G₀W₀'s gap). DD-PBE0's and HISS's differed from the RPA's by 2 and 4% of it (root mean squares).", "lab_check": "No energy or level of this defect in an amorphous film was compared with a measurement, so those and their trends with composition are unchecked. In crystals, the enthalpies of making ZnCl₂, GaCl₃ and InCl₃ from their metals' oxides and Cl₂, with O₂ given off, were compared with measured ones, at 298 K and with r²SCAN's harmonic modes. HSE06's were 0.06 eV off for each Cl (a root mean square; 25% of these small enthalpies), within our bar of 0.2 eV, r²SCAN's 28%, DD-PBE0's 24% and HISS's 9%. HSE06's changes between metals were off by 12% of the measured changes, within our bar of 50%. None has dispersion, which would lower these open crystals, so errors may cancel there. HSE06's gap of amorphous InGaZnO₄ is 21% under measured ones, and DD-PBE0's and HISS's are 8 to 9% over.", "cell": {"atoms": "In18 Zn54 O81", "side_Å": 12.36, "film's_density_g/cm³": 6.03}, "site": "cell 4, site 100 (InZn3), an O that was chosen at random, apart from its cell's others", "that_O_in_the_perfect_film": {"its_metals_(and_how_many_O_each_has)": "Zn at 1.97 Å (4 O), Zn at 1.99 Å (4 O), Zn at 2.06 Å (5 O), In at 2.22 Å (6 O)", "Bader_charge_e": -1.27, "electron's_potential_energy_over_the_mean_at_O_eV": -0.15, "atoms_within_3.5_Å_of_it_xyz": "O 0.00 0.00 0.00; Zn -1.91 -0.15 0.47; Zn 0.48 -1.93 -0.04; Zn 1.38 1.40 0.61; In 0.50 0.36 -2.13; O 1.71 -1.40 -1.64; O 2.06 1.71 -1.40; O 0.77 1.43 2.60; O -2.48 1.71 0.79; O -1.26 1.83 -2.21; Zn -1.18 1.91 2.30; O -3.00 -0.60 -1.13; O -0.17 -1.72 2.78; O -0.83 -3.15 -0.78"}, "cell's_gap_eV": {"r²SCAN": 1.01, "HSE06": 2.14, "DD-PBE0": 2.85, "HISS": 3.04, "HSE06, relaxed": 2.18}, "calculated_static_permittivity_in_the_correction": 13.3, "charges": [{"charge": "+1", "starting_structures": "25", "it_is": "a chloride ion", "its_anions": [{"atom": "Cl", "its_metals_(and_how_many_O_each_has)": "Zn at 2.35 Å (3 O), Zn at 2.44 Å (4 O), Zn at 2.54 Å (3 O), In at 2.81 Å (5 O)", "Bader_charge_e": -0.66}], "from_the_chosen_site_Å": 0.44, "film's_change": {"furthest_move": "Zn by 1.21 Å", "move_over_0.5_Å": "2 Zn and 2 O", "bonds_broken": "2 Zn–O", "bonds_made": "3 Zn–O"}, "atoms_within_3.5_Å_xyz": "Cl 0.00 0.00 0.00; Zn -2.33 0.01 0.34; Zn 1.57 1.84 0.28; Zn 0.89 -2.20 -0.92; In 0.44 0.66 -2.70; O 1.69 -0.96 -2.13; O 0.76 1.72 2.29; Zn -1.20 2.11 2.00; O -0.23 -1.55 2.77; O -2.50 1.94 0.49; O 1.97 1.95 -1.75; Zn 0.52 0.06 3.31; O -3.06 -0.45 -1.42; O -0.76 -3.07 -1.25; O -1.22 2.06 -2.53; O -2.84 -1.73 1.08", "its_own_atoms'_wavenumbers_cm⁻¹": [254, 209, 147], "formation_energy_eV": {"r²SCAN": 0.85, "HSE06": 1.11, "DD-PBE0": 1.4, "HISS": 1.36, "HSE06, relaxed": 1.13}, "of_which_the_images'_correction_in_r²SCAN_eV": 0.07, "to_add_for_a_free_energy_eV": {"against": "1 bar of Cl₂ and 0.2 bar of O₂"}}, {"charge": "−1", "starting_structures": "48, of which 29 shared their charge with a band, or had no bond to hold it", "it_is": "a chloride ion, with two electrons trapped near it", "its_anions": [{"atom": "Cl", "its_metals_(and_how_many_O_each_has)": "Zn at 2.36 Å (4 O), Zn at 2.43 Å (4 O), Zn at 2.50 Å (3 O), In at 2.81 Å (5 O)", "Bader_charge_e": -0.68}], "trapped_electrons": {"of_the_highest_filled_level": "In with 4 O has 17% (and gains 0.62 e), Zn with 3 O has 16% (and gains 0.41 e), Zn with 4 O has 5% (and gains 0.10 e)", "closest_of_those_metals": "Zn–Zn at 2.59 Å, against 2.73 in the perfect film"}, "from_the_chosen_site_Å": 0.35, "film's_change": {"furthest_move": "O by 2.48 Å", "move_over_0.5_Å": "1 O, 4 Zn and 1 In", "bonds_broken": "1 In–O and 3 Zn–O", "bonds_made": "1 In–O and 3 Zn–O"}, "atoms_within_3.5_Å_xyz": "Cl 0.00 0.00 0.00; Zn -2.31 0.01 0.48; Zn 1.63 1.77 0.33; Zn 0.96 -2.19 -0.74; In 0.50 0.60 -2.70; O 1.73 -1.03 -2.06; O 0.81 1.63 2.31; Zn -1.17 2.14 2.03; O -2.51 1.94 0.51; O 2.03 1.88 -1.71; Zn 0.45 -0.10 3.23; O -2.98 -0.46 -1.34; O -0.71 -3.02 -1.15; O -1.18 1.99 -2.51; O -2.70 -1.78 1.20", "its_own_atoms'_wavenumbers_cm⁻¹": [257, 217, 139], "trapped_electrons'_Kohn–Sham_level_from_the_conduction_edge_eV": {"r²SCAN": -0.08, "HSE06": -0.67, "DD-PBE0": -1.33, "HISS": -1.15, "HSE06, relaxed": -0.78}, "formation_energy_eV": {"r²SCAN": 4.18, "HSE06": 4.12, "DD-PBE0": 3.81, "HISS": 3.96, "HSE06, relaxed": 4.08}, "of_which_the_images'_correction_in_r²SCAN_eV": 0.1, "to_add_for_a_free_energy_eV": {"against": "1 bar of Cl₂ and 0.2 bar of O₂"}}], "between_the_charges'_forms_in_r²SCAN_Å": {"+1 and −1": 0.1}, "levels_from_the_conduction_edge_eV": {"(+1/−1)": {"r²SCAN": 1.66, "HSE06": 1.51, "DD-PBE0": 1.2, "HISS": 1.3, "HSE06, relaxed": 1.48}}, "stablest_of_these_charges_at_the_conduction_edge,_before_any_hop": {"r²SCAN": "+1", "HSE06": "+1", "DD-PBE0": "+1", "HISS": "+1", "HSE06, relaxed": "+1"}, "those_methods_agree_on_it": true, "formation_energy_of_this_site's_bare_vacancy,_before_any_settling_elsewhere,_by_charge_eV": {"+2": {"r²SCAN": 3.22, "HSE06": 3.37, "DD-PBE0": 4.01, "HISS": 4.41, "HSE06, relaxed": 3.42}, "0": {"r²SCAN": 4.05, "HSE06": 3.85, "DD-PBE0": 3.87, "HISS": 4.3, "HSE06, relaxed": 3.84}}, "energy_of_filling_it_from_½Cl₂,_with_electrons_at_the_conduction_edge_eV": {"from charge 0 to +1": {"r²SCAN": -3.2, "HSE06": -2.74, "DD-PBE0": -2.47, "HISS": -2.94, "HSE06, relaxed": -2.71}, "from charge +2 to +1": {"r²SCAN": -2.37, "HSE06": -2.27, "DD-PBE0": -2.61, "HISS": -3.06, "HSE06, relaxed": -2.29}}, "if_it_parts_into_that_vacancy_and_a_distant_ion": {"added_ions_compared_in_this_cell": 1, "formation_energy_of_the_lowest_at_−1_eV": {"r²SCAN": -1.11, "HSE06": -0.99, "DD-PBE0": -1.32, "HISS": -1.58, "HSE06, relaxed": -1.0}, "its_sum_with_the_neutral_vacancy's_eV": {"r²SCAN": 2.94, "HSE06": 2.86, "DD-PBE0": 2.55, "HISS": 2.71, "HSE06, relaxed": 2.83}, "that_sum_over_the_searched_form_at_−1_eV": {"r²SCAN": -1.24, "HSE06": -1.26, "DD-PBE0": -1.26, "HISS": -1.25, "HSE06, relaxed": -1.25}, "level_(+1/−1)_with_that_sum,_from_the_conduction_edge_eV": {"r²SCAN": 1.04, "HSE06": 0.88, "DD-PBE0": 0.57, "HISS": 0.68, "HSE06, relaxed": 0.85}, "note": "The bare vacancy is shallow in r²SCAN, so the band may take its electrons."}, "notes": ["At charge +1, this is the form into which it settled while its hops were searched, 0.02 eV under the first search's lowest in r²SCAN. ", "At charge −1, in r²SCAN, the highest filled level lies over the conduction edge or within 0.3 eV of it, so in a larger cell the band may take its electrons.", "In r²SCAN, HSE06, DD-PBE0, HISS and relaxed HSE06 it's a shallow donor here, unless the ion can leave its site behind, and this form at −1 is at most metastable."], "note_on_the_runs": "A run of rough relaxations has up to four, with the time of all and the steps of the longest.", "run_times": ["rough r²SCAN relaxations of a search, in our DFT code, 38 runs (153 atoms): 87 to 2,417 s each on 4 vCPUs (AMD EPYC, Intel Xeon).", "relaxations with a learned potential, and not DFT (153 atoms): 7 s on one shared H100.", "r²SCAN relaxation and single point, in our DFT code, 3 runs (153 atoms): 198 to 826 s each on 8 vCPUs (AMD EPYC, Intel Xeon).", "single points in HSE06, DD-PBE0, HISS, with the search for lower states, in our DFT code, 3 runs (153 atoms): 35 to 45 s each on one H100.", "HSE06 relaxation and single point, in our DFT code, 3 runs (153 atoms): 21 to 23 s each on one H100.", "r²SCAN force constants by finite differences, in our DFT code, 4 runs (153 atoms): 129 to 330 s each on 8 vCPUs (AMD EPYC, Intel Xeon).", "the molecule Cl₂ in each method, with its modes, in our DFT code (2 atoms): 154 s on 8 vCPUs (AMD EPYC).", "the molecule O₂ in each method, in our DFT code (2 atoms): 72 s on one H200.", "rough r²SCAN relaxations of a search, in our DFT code (153 atoms): 7 s on one H200.", "r²SCAN relaxation and single point, in our DFT code (153 atoms): 16 s on one H200.", "single points in HSE06, DD-PBE0, HISS, with the search for lower states, in our DFT code (153 atoms): 40 s on one H200.", "HSE06 relaxation and single point, in our DFT code (153 atoms): 24 s on one H200.", "single points in r²SCAN, HSE06, DD-PBE0, HISS, with the search for lower states, in our DFT code (153 atoms): 109 s on one H200.", "single points in HSE06, with the search for lower states, in our DFT code (153 atoms): 31 s on one H200."]}